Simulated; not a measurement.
{"formula": "YIr3Ge2", "space_group": "P6/mmm", "property": "plasma frequency and Fermi velocity", "method": {"name": "r²SCAN", "program": "The DFT code and BoltzTraP2 26.3.1", "known_error": "In our tests on 28 metals, its plasma frequencies missed the measured ones by 13% in the median and were mostly too high, most of all in the magnets Fe and FeSn, at 1.7 and 2.6 times the measured."}, "notes": ["BoltzTraP2 interpolated the bands from 2700 irreducible k-points. The sums over the Fermi surface are at 300 K, without spin–orbit coupling. The plasma frequency is Drude's, unscreened. All electrons are taken to have one mean free path λ, which isn't calculated. Correlations that make electrons heavier are left out."], "values": {"plasma_frequency_eV": 5.19, "rms_fermi_velocity_1e5_m_per_s": 7.85, "resistivity_times_mean_free_path_1e-16_ohm_m2": 15.9, "lowest_plasma_frequency_eV": 2.92, "highest_plasma_frequency_eV": 7.98, "resistivity_times_mean_free_path_along_best_axis_1e-16_ohm_m2": 7.26, "resistivity_times_mean_free_path_along_worst_axis_1e-16_ohm_m2": 39.3}, "structure": {"cell": {"a": 5.578, "c": 3.795}, "sites": [["Y", "1a", 0, 0, 0], ["Ir", "3g", 0.5, 0, 0.5], ["Ge", "2c", "1/3", "2/3", 0]], "relaxed_in": "r²SCAN", "starting_structure": "a calculated one from the Alexandria database"}, "ground_state": {"method": "r²SCAN", "program": "dft", "energy_above_hull_meV_per_atom": 68, "magnetic_order": "none"}, "notes_on_the_results": {"notes": ["The plasma frequency is 2.92 eV in the ab plane and 7.98 along c, with a root mean square of 5.19. On their own k-mesh, these sums have 0.28 states per eV and atom at the Fermi level.", "The resistivity times λ is 39.3 × 10⁻¹⁶ Ω m² in the ab plane and 7.26 along c, with a harmonic mean of 15.9."]}, "run_times": {"this_property": ["r²SCAN single point with band energies, 6 runs (6 atoms, 539 k-points): from 15 s (bands at 84 k-points) to 43 s (bands at 320 k-points) on 4 vCPUs (Intel Xeon), summing to 3.1 min.", "r²SCAN single point with band energies, 4 runs (6 atoms, 539 k-points): from 6 s (bands at 429 k-points) to 17 s (bands at 1,350 k-points) on 16 vCPUs, summing to 46 s.", "BoltzTraP2, band interpolation and Boltzmann transport, 5 runs (6 atoms, 4 bands): from 7 s (84 irreducible k-points) to 66 s (2,700 irreducible k-points) on 4 vCPUs (AMD EPYC), summing to 1.7 min.", "Together these used 31 vCPU-minutes."]}}